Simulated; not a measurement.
{"formula": "La3RhIrPdSn3", "space_group": "P-6", "property": "orbital make-up of the electronic states", "method": {"name": "r²SCAN, with Löwdin's projections of the states", "program": "our DFT code", "known_error": "In our tests on 61 crystals, our DFT code and VASP agreed within 0.05 eV on a centre and 1 point on a share nine times in ten, but another choice of orbitals often changes a share by 10 to 60% of itself, and typically moves a centre by 0.1 eV, or by 0.3 for an early metal's d and 0.7 for a metal's p."}, "notes": ["Our DFT code projects the states on free atoms' orbitals, made orthogonal by Löwdin's method, and our own script averages over energy, so counts and shares are approximate.", "A shell's centre is the mean energy of the middle 80% of its filled states, over all its element's atoms, and its marks are the means around their 10% and 90% points. Its count includes its share of the bonds, so a formally empty shell has one too.", "Energies are from the Fermi level, and states are counted down to −12 eV, or −17 for La 5d, Sn 5s and Sn 5p. A shell may have gaps between its marks, so its centre is a mean and needn't be a level. Weight in a distant band can pull a mark far out, and the centre too.", "Densities of states are of both spins, and are converged to about 5%, except beside narrow peaks and in dips. Those at the Fermi level are averaged over about 0.1 eV, so beside a steep edge they take in its tail.", "The rest of the states lies in shells that aren't named, such as most elements' outer s, or in no orbital, as between the atoms. Most metals' empty p shells aren't projected on, so their neighbours' counts and shares take in part of that weight.", "The d shell of La is wide enough to take in part of the neighbours' states, so its weight in the filled states and at the Fermi level can be too high.", "The f shell of La is empty in the free atom, so its count is mixed in from other states, and its weight in the filled states and at the Fermi level depends much on the projection.", "These states are calculated without spin–orbit coupling, which would split Ir 5d and Sn 5p."], "structure": {"cell": {"a": 7.6, "c": 4.21}, "sites": [["La", "3j", 0.0097, 0.4207, 0], ["Rh", "1a", 0, 0, 0], ["Ir", "1d", "1/3", "2/3", 0.5], ["Pd", "1f", "2/3", "1/3", 0.5], ["Sn", "3k", 0.0002, 0.7562, 0.5]], "relaxed_in": "r²SCAN", "starting_structure": "a calculated one from the Open Quantum Materials Database"}, "values": {"filled_shells": {"La 5d": {"electrons_per_atom": 2.2, "centre_eV": -2.39, "lower_mark_eV": -6.0, "upper_mark_eV": -0.3}, "La 4f": {"electrons_per_atom": 0.2, "centre_eV": -1.68, "lower_mark_eV": -3.6, "upper_mark_eV": -0.2}, "Rh 4d": {"electrons_per_atom": 8.4, "centre_eV": -2.28, "lower_mark_eV": -3.8, "upper_mark_eV": -1.1}, "Ir 5d": {"electrons_per_atom": 8.1, "centre_eV": -2.29, "lower_mark_eV": -3.4, "upper_mark_eV": -1.1}, "Pd 4d": {"electrons_per_atom": 9.3, "centre_eV": -3.15, "lower_mark_eV": -3.8, "upper_mark_eV": -2.2}, "Sn 5s": {"electrons_per_atom": 1.3, "centre_eV": -7.43, "lower_mark_eV": -9.1, "upper_mark_eV": -3.6}, "Sn 5p": {"electrons_per_atom": 2.7, "centre_eV": -2.55, "lower_mark_eV": -5.6, "upper_mark_eV": -0.4}}, "states_at_the_fermi_level_per_eV_per_atom": 0.56, "mean_states_per_eV_per_atom_in_ranges_from_the_fermi_level": {"−1.5 to 0 eV": 0.67, "−0.3 to 0 eV": 0.79, "0 to 0.3 eV": 0.39, "0 to 1.5 eV": 0.45}, "shares_at_the_fermi_level_percent": {"La 5d": 35, "Sn 5p": 30, "Rh 4d": 9, "Ir 5d": 9, "La 4f": 5, "Pd 4d": 3, "Sn 5s": 1, "the rest": 8}, "states_at_the_fermi_level_per_eV_per_atom_of_its_element": {"La 5d": 0.59, "La 4f": 0.08, "Rh 4d": 0.48, "Ir 5d": 0.44, "Pd 4d": 0.15, "Sn 5s": 0.017, "Sn 5p": 0.5}}, "ground_state": {"method": "r²SCAN", "program": "our DFT code", "energy_above_hull_meV_per_atom": 0, "magnetic_order": "none"}, "notes_on_the_results": {"notes": ["Within 1.5 eV of the Fermi level the density of states, per eV and atom and averaged over about 0.1 eV, is highest (0.87) at −0.15 eV. Within 1.5 eV of the Fermi level it is lowest (0.26) at +0.50 eV."]}, "run_times": {"this_property": ["Our DFT code, r²SCAN single point with density of states (9 atoms, 324 k-points, 1,600-point k-mesh for the density of states): 39 s on 16 vCPUs (AMD EPYC)."]}}